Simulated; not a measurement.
{"formula": "Mg2Ag5Ga4", "space_group": "P-1", "property": "Bader charges", "method": {"name": "r²SCAN, with Bader's analysis of the density", "program": "our DFT code", "known_error": "In our tests on over 100 crystals, our DFT code's and VASP's mean charges of an element differed by 0.01 e in the median, and by about 0.3 e at most, in perchlorates, where our DFT code's match a calculation with all the electrons."}, "notes": ["Sites are numbered by element in the order of the structure's list, and are given only where an element's atoms differ by 0.05 e or more.", "A Bader charge is not an oxidation state: in a salt it's usually smaller, and in an alloy it also counts how the atoms share the space.", "Our own script averages the atoms' charges, and gives any maximum of the density on a bond between two like atoms of a non-metal or metalloid to those atoms.", "Electrons between the atoms, as in an electride, count as an atom's unless the density has a maximum there."], "values": {"mean_charges_e": {"Mg": 1.57, "Ag": -0.43, "Ga": -0.25}, "charges_of_unlike_sites_e": {"Ag1": -0.53, "Ag2": -0.54, "Ag3": -0.27, "Ga1": -0.3, "Ga2": -0.19}, "mean_basin_volumes_Å3": {"Mg": 6.7, "Ag": 21.1, "Ga": 19.2}}, "structure": {"cell": {"a": 5.201, "b": 6.355, "c": 6.693, "alpha": 87.89, "beta": 71.1, "gamma": 69.63}, "sites": [["Mg", "2i", 0.4683, 0.8087, 0.2068], ["Ag", "1a", 0, 0, 0], ["Ag", "2i", 0.1733, 0.0878, 0.5823], ["Ag", "2i", 0.1891, 0.5904, 0.6066], ["Ga", "2i", 0.1514, 0.5792, 0.0728], ["Ga", "2i", 0.4578, 0.2707, 0.255]], "relaxed_in": "r²SCAN", "starting_structure": "a calculated one from the Alexandria database"}, "ground_state": {"method": "r²SCAN", "program": "our DFT code", "energy_above_hull_meV_per_atom": 40, "magnetic_order": "none"}, "run_times": {"this_property": ["Our DFT code, r²SCAN single point with Bader charges (11 atoms, 540 k-points): 33 s on 16 vCPUs (AMD EPYC)."]}}